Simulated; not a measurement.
{"material": "amorphous Si₃₆H₃₅C₂₉ at 2.078 g/cm³", "nominal_atomic_percent": {"C": 29.0, "H": 35.0, "Si": 36.0}, "how_its_cells_were_made": "Learned potentials (NEPs) cooled 6 melts of about 132 atoms (starting temperature 3200 to 3700 K) at 7.1 to 32 K/ps, at the stated density. Of several coolings of each, the amorphous one of lowest energy was annealed by the learned potential PET-MAD. The amorphous ones were 6 from the NEP fitted to PBEsol. VASP, in r²SCAN+rVV10 without spin, then relaxed each glass's atoms at 0 K. Springs hindered gas molecules from forming while it was hot. The density is an input. So fast a quench leaves far more dangling bonds than a real film has, and the composition may really crystallise or unmix.", "cells": 6, "density": {"method": "It's an input.", "g_per_cm3": 2.08}, "pressure": {"method": "The static pressure at that density, in r²SCAN+rVV10 by our DFT code.", "known_error": "It was within 1.5 GPa of VASP's in 19 films. It depends on the quench, and isn't a prediction of a deposited film's stress.", "gpa": -2.4}, "thermal_conductivity": {"method": "Calculated by the harmonic theory of Allen and Feldman, in r²SCAN+rVV10 without spin, by our plane-wave PAW DFT code. That relaxed each cell's atoms again at its volume, to 0.003 eV/Å, and found its force constants by perturbation theory, at 500 eV and the k-point (¼, ¼, ¼). They were interpolated to 4×4×4 wavevectors, with the long-ranged forces of the Born charges. Those forces are left out in cell 3, where the filled and empty levels at that k-point, which may be a defect's, lie within 0.5 eV, and the levels there are smeared by 0.05 eV. A mode's diffusivity sums its couplings to the others by the heat flux, and we gave that sum's delta function a Gaussian's standard deviation of 1.7 meV, which is four spacings of the lower half of the modes. The modes have Bose–Einstein statistics, and the structure is frozen at every temperature. Anharmonicity, the long free paths of sound waves, any electrons' heat and a film's interfaces are left out.", "known_error": "It failed its check, and can read far too low. For 17 films of silicon nitride, silicon and carbon at room temperature, it gave a median 0.7 of the measured value, and 0.4 to 1.0 for eight in ten. It told them apart no better than one constant does. Hydrogenated silicon came out at a third of the measured value, and a bulk diamond-like carbon at under a tenth. Three carbon films read 0.8 to 1.5 at room temperature, and 0.4 to 0.9 at 100 K.", "numerical_tests": "In tests on ten networks' cells, more k-points moved the value at 300 K by 1% or less, and the Born charges' forces by up to 3%. Twice the atoms raised silicon's by 11%. VASP's force constants, with our own sum, agreed within about 1% in one cell.", "cautions": ["Some of these results are doubtful; see the notes after them."], "at_300_k_w_per_m_k": 0.747, "its_standard_error_over_the_cells": 0.01, "by_cell_at_300_k_w_per_m_k": {"1": 0.764, "2": 0.786, "3": 0.694, "4": 0.752, "5": 0.735, "6": 0.75}, "thermal_diffusivity_at_300_k_mm2_per_s": 0.411, "by_temperature_w_per_m_k": {"100 K": 0.316, "150 K": 0.473, "200 K": 0.59, "250 K": 0.679, "300 K": 0.747, "400 K": 0.838, "500 K": 0.894, "600 K": 0.928}, "notes_on_the_results": {"cautions": ["In every cell, halving or doubling the Gaussian changes the value at 100 K by 12 to 15%."]}}, "minimum_thermal_conductivity": {"method": "Cahill and Pohl's formula, for comparison, with the speeds of sound from Voigt's averages of VASP's r²SCAN+rVV10 elastic constants. For those a learned potential proposed how the ions follow a strain.", "known_error": "For 17 films, the value at 300 K was a median 0.75 of the measured one, and 0.55 to 1.5 for eight in ten. It told them apart no better than one constant does.", "longitudinal_and_transverse_speeds_km_per_s": [7.87, 4.82], "at_300_k_w_per_m_k": 1.5, "at_high_temperature_w_per_m_k": 2.0}, "thermodynamics": {"method": "Our harmonic sums over the same r²SCAN+rVV10 modes of our DFT code, at constant volume.", "known_error": "They weren't checked against measurements. They leave out anharmonicity, expansion, the glass transition and the configurational entropy.", "heat_capacity_j_per_g_k": {"100 K": 0.209, "150 K": 0.389, "200 K": 0.568, "250 K": 0.733, "300 K": 0.875, "400 K": 1.09, "500 K": 1.24, "600 K": 1.34}, "vibrational_entropy_at_300_k_j_per_k_and_mole_of_atoms": 9.03, "zero_point_energy_mev_per_atom": 146.0}, "vibrations": {"method": "Our sums over the same harmonic r²SCAN+rVV10 modes and Allen–Feldman diffusivities of our DFT code, with the cells pooled. A participation ratio is 1 where all atoms share a mode's energy equally.", "known_error": "They weren't checked against measurements. In four cells of various glasses, VASP's wavenumbers agreed within about 5 cm⁻¹ (root mean square). So small a cell describes the lowest band poorly, and overstates a localised mode's participation ratio.", "columns": ["per cent of the modes", "their mean diffusivity in mm²/s", "per cent of the conductivity at 300 K", "their mean participation ratio at Γ", "per cent of the infrared intensity at Γ, by the Born charges of cells 1, 2, 4, 5 and 6"], "by_wavenumber_per_cm": {"0 to 200": [7.4, 0.949, 33.7, 0.23, 0.2], "200 to 400": [20.6, 0.493, 42.8, 0.3, 1.6], "400 to 600": [15.1, 0.241, 11.9, 0.27, 4.7], "600 to 800": [21.6, 0.167, 7.3, 0.25, 53.2], "800 to 1000": [20.4, 0.15, 4.2, 0.2, 27.0], "1000 to 1200": [3.2, 0.022, 0.1, 0.03, 2.4], "1200 to 1400": [0.1, 0.048, 0.0, 0.01, 0.9], "2000 to 2200": [4.4, 0.007, 0.0, 0.02, 4.9], "2200 to 2400": [5.6, 0.009, 0.0, 0.02, 4.5], "2800 to 3000": [0.8, 0.0, 0.0, 0.01, 0.1], "3000 to 3200": [0.6, 0.0, 0.0, 0.01, 0.1]}}, "dielectric_response": {"method": "Perturbation theory in r²SCAN+rVV10 by our DFT code, on a shifted 2×2×2 mesh, with the ions' part from the harmonic modes at Γ. One soft mode can dominate that part in a cell, so these are medians over cells 1, 2, 4, 5 and 6.", "known_error": "These weren't checked against measurements, and defect levels in a quenched cell's gap can inflate them. In 16 cells the electronic constant was a median 7% above that of a method in VASP, and the static one 11%.", "electronic_dielectric_constant": 5.01, "static_dielectric_constant": 7.45, "mean_born_charges_e": {"C": -2.26, "H": -0.43, "Si": 2.22}}, "run_times": ["r²SCAN+rVV10 relaxation, perturbation theory with a field and Allen–Feldman sums in our DFT code, 5 runs (131 to 133 atoms): 791 to 1,838 s each on 16 vCPUs (AMD EPYC).", "r²SCAN+rVV10 relaxation, perturbation theory and Allen–Feldman sums in our DFT code (132 atoms): 810 s on 16 vCPUs (AMD EPYC)."]}